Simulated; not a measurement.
{"formula": "Ca2Ni7", "space_group": "R-3m", "property": "magnetic ground state among collinear orders", "method": {"name": "r²SCAN", "program": "dft", "known_error": "On metals of V to Ni other than oxides and halides in our tests, it told rightly whether a magnet has a net moment or is an antiferromagnet in 82 of 96, made strong magnets' net moments 14% too large on average, and gave moments to 13 of 22 that have no magnetic order. Its competing phases and elements may have used one too. Put on one zero, their energies agreed within 0.13 meV per atom in nine of ten, but about one magnetic run in fifty ended in another state."}, "notes": ["The moments are spins alone, and a site's is that within a sphere whose radius is about 0.4 of its atom's shortest bond.", "A label such as Ca1 counts that element's sites, in the structure's order.", "Moments that are too large can reverse the polarisation's sign, as they do in iron.", "In our tests r²SCAN made most magnetic metals' net moments too large, a few by over half. A weak moment can be several times too large, and even a large one may not be real."], "caution": "Some of these results are doubtful; see the notes after them.", "values": {"magnetic_order": "ferromagnetic", "kind_of_order_is_decided_in_this_method": false, "net_moment_μB_per_formula_unit": 2.98, "magnetisation_T": 0.28, "site_moments_μB": {"Ca1": -0.06, "Ca2": -0.05, "Ni1": 0.4, "Ni2": 0.59, "Ni3": 0.52, "Ni4": 0.61, "Ni5": 0.47}, "spin_polarisation_at_fermi_level_percent": -56, "list_of_orders": [{"order": "parallel spins", "energy_meV_per_magnetic_atom": 0}, {"order": "spins opposed in all of the Ni5–Ni5 pairs at 4.38 Å (0.5 μB on only 93% of the Ni)", "energy_meV_per_magnetic_atom": 4.2}, {"order": "no moments", "energy_meV_per_magnetic_atom": 32}]}, "structure": {"cell": {"a": 4.935, "c": 35.652}, "sites": [["Ca", "6c", 0, 0, 0.352], ["Ca", "6c", 0, 0, 0.4488], ["Ni", "3a", 0, 0, 0], ["Ni", "6c", 0, 0, 0.1122], ["Ni", "6c", 0, 0, 0.2217], ["Ni", "9d", 0.5, 0, 0.5], ["Ni", "18h", 0.1659, 0.8341, 0.9419]], "relaxed_in": "r²SCAN", "starting_structure": "a calculated one from the Materials Project"}, "ground_state": {"method": "r²SCAN", "program": "dft", "energy_above_hull_meV_per_atom": 0}, "notes_on_the_results": {"notes": ["By their coarse meshes of k-points, the list's energies can be several meV off.", "The polarisation is averaged over about 0.1 eV, and is negative since it favours the minority spin.", "The magnetic order is undecided, since the lowest states are too close to rank with confidence. One of them has opposed spins and no net moment, and the values are for another.", "This is the lowest state found from 12 collinear starts. The list's distances and energies, per Ni, are from rougher runs with fewer k-points, on the structure relaxed from parallel spins. With the two compared states relaxed and with the full k-points, the best other state lies 3.7 meV per Ni higher."]}}